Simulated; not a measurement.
{"formula": "KSi", "space_group": "I4_1/acd", "property": "effective masses", "method": {"name": "r²SCAN without spin–orbit coupling or phonons, as the bare bands' conductivity masses, averaged over each edge's carriers at 300 K", "program": "The DFT code and BoltzTraP2 26.3.1", "known_error": "In our tests against HSE06 with spin–orbit coupling, r²SCAN's mean masses were 8% off for the electrons of 12 semiconductors and 13% off for the holes of nine, which were mostly too light."}, "notes": ["A carrier's mass is the harmonic mean over directions.", "The distance to the next band is the least at one k-point, among the states within 0.1 eV of the edge.", "A density-of-states mass gives the effective density of states at 300 K, and can lie under the conductivity mass where a band isn't parabolic.", "Coordinates of k are in the reciprocal axes of the conventional cell.", "The remaining notes are on the crystal's structure and ground state.", "A real form can lie above another if it is made at high pressure or temperature. DFT can also misrank two forms, as r²SCAN puts rutile above anatase, and hcp Co above bcc.", "The gap in r²SCAN is typically 20 to 30% too narrow, by our tests."], "caution": "The crystal's structure or ground state is in some doubt; see the notes after the results.", "structure": {"origin_choice": 2, "cell": {"a": 10.585, "c": 17.207}, "sites": [["K", "16e", 0.1427, 0, 0.25], ["K", "16f", 0.1221, 0.3721, 0.125], ["Si", "32g", 0.0614, 0.1531, 0.4242]], "relaxed_in": "r²SCAN", "starting_structure": "a calculated one from the Materials Project"}, "values": {"electron_mass_mₑ": 0.41, "electron_masses_by_direction_mₑ": {"in the ab plane": 0.41, "along c": 0.43}, "electron_density_of_states_mass_mₑ": 0.98, "effective_density_of_conduction_states_at_300_K_per_cm3": 2.4e+19, "conduction_bottom_at": "zone-boundary point k = (0.5, 0.5, 0)", "distance_to_the_next_conduction_band_eV": 0.0, "hole_mass_mₑ": 1.4, "hole_masses_by_direction_mₑ": {"in the ab plane": 1.3, "along c": 1.5}, "hole_density_of_states_mass_mₑ": 1.1, "effective_density_of_valence_states_at_300_K_per_cm3": 3e+19, "valence_top_at": "Γ", "distance_to_the_next_valence_band_eV": 0.12}, "ground_state": {"method": "r²SCAN", "program": "dft", "energy_above_hull_meV_per_atom": 15, "magnetic_order": "none"}, "notes_on_the_results": {"notes": ["Two bands meet at the conduction bottom, to within 5 meV.", "The remaining notes are on the crystal's structure and ground state.", "The crystal lies 15 meV per atom above another structure of this formula, a measured one (COD 8102921) in space group P-43n."]}, "run_times": {"this_property": ["r²SCAN single point with band energies, 6 runs (32 atoms, 16 k-points): from 11 s (bands at 12 k-points) to 89 s (bands at 320 k-points) on 16 vCPUs (AMD EPYC), summing to 5.3 min.", "r²SCAN single point with band energies (32 atoms, 16 k-points, bands at 1 k-point): 15 s on 4 vCPUs (AMD EPYC).", "BoltzTraP2, band interpolation and Boltzmann transport (32 atoms, 11 bands, 349 irreducible k-points): 9 s on 4 vCPUs (AMD EPYC).", "Together these used 87 vCPU-minutes."]}}